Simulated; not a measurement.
{"formula": "Dy2O3", "space_group": "C2/m", "property": "Seebeck coefficient against doping and temperature", "of": {"carriers": "holes"}, "method": {"name": "Boltzmann equation at a constant relaxation time, on HSE06's bands without spin–orbit coupling, as our own script fitted them to its levels and r²SCAN's", "program": "Our DFT code and BoltzTraP2 26.3.1", "known_error": "In our only tests with gaps over 1 eV in r²SCAN, on three oxides and TiCoSb, whose gaps reach 2.2 eV, it fell short of all 14 measured coefficients, typically by a third. Those tests were with spin–orbit coupling."}, "notes": ["BoltzTraP2 interpolated the bands from 233 k-points that symmetry leaves distinct, and misses further points near the edges by about 3 meV.", "Each mass is that of one parabolic band with as many holes and the same conductivity or Seebeck coefficient.", "The values without an axis are for grains of all orientations side by side. In so low a symmetry the axes are the conductivity's principal ones, which are found anew at each doping and temperature.", "While one sign of carrier conducts, the coefficient depends on how the relaxation time changes with energy, and not on its length. The second set of values has scattering in proportion to the density of states, which in doped crystals missed measurements by more, nearly always falling short, and sometimes had the wrong sign.", "Doping only moves the Fermi level in the static crystal's bands, which is crude at 10²¹ per cm³. Phonon drag and polarons are left out, and whether the crystal can be so doped or so heated isn't calculated.", "The remaining notes are on the crystal's structure and ground state.", "Dy is calculated as trivalent, with its 4f electrons held in the core, so their moment and levels are left out. Its PAW file is pslibrary's, regenerated with an added f projector that was set by agreement with VASP.", "The gap in r²SCAN is usually too narrow, but the 4f levels that are left out, above all Pr's and Tb's, can really lie inside a wide gap, and make the real one narrower still."], "caution": "Some of these results are doubtful; see the notes after them.", "structure": {"cell": {"a": 13.91, "b": 3.486, "c": 8.596, "beta": 100.07}, "sites": [["Dy", "4i", 0.135, 0, 0.487], ["Dy", "4i", 0.1907, 0, 0.1373], ["Dy", "4i", 0.4669, 0, 0.1869], ["O", "2a", 0, 0, 0], ["O", "4i", 0.0287, 0, 0.6564], ["O", "4i", 0.2941, 0, 0.3764], ["O", "4i", 0.3251, 0, 0.0299], ["O", "4i", 0.3721, 0, 0.7175]], "relaxed_in": "r²SCAN", "starting_structure": "a calculated one from the Open Quantum Materials Database"}, "values": {"net_doping_per_cm3": [1e+18, 1e+19, 1e+20, 1e+21], "seebeck_coefficient_microvolt_per_K": {"300 K": [714, 516, 325, 157], "600 K": [808, 610, 412, 219], "900 K": [848, 650, 452, 254]}, "seebeck_coefficient_with_scattering_by_density_of_states_microvolt_per_K": {"300 K": [588, 391, 207, 82], "600 K": [725, 526, 331, 152], "900 K": [789, 591, 393, 202]}, "seebeck_coefficient_by_axis_microvolt_per_K": {"best conducting": {"300 K": [701, 504, 311, 142], "600 K": [796, 598, 400, 208], "900 K": [839, 640, 442, 246]}, "second": {"300 K": [700, 503, 316, 163], "600 K": [813, 614, 417, 226], "900 K": [850, 652, 454, 257]}, "third": {"300 K": [760, 561, 364, 173], "600 K": [822, 624, 426, 227], "900 K": [858, 660, 461, 263]}}, "conductivity_over_relaxation_time_1e18_per_ohm_m_s": {"300 K": [0.0095, 0.094, 0.93, 8.6], "600 K": [0.0071, 0.071, 0.7, 6.6], "900 K": [0.0054, 0.054, 0.54, 5.1]}, "conductivity_over_relaxation_time_by_axis_1e18_per_ohm_m_s": {"best conducting": {"300 K": [0.013, 0.13, 1.3, 11], "600 K": [0.0088, 0.087, 0.87, 7.9], "900 K": [0.0063, 0.063, 0.63, 5.9]}, "second": {"300 K": [0.0091, 0.091, 0.87, 7.8], "600 K": [0.0067, 0.067, 0.67, 6.3], "900 K": [0.0052, 0.052, 0.52, 4.9]}, "third": {"300 K": [0.0062, 0.062, 0.64, 7.1], "600 K": [0.0058, 0.058, 0.58, 5.6], "900 K": [0.0046, 0.046, 0.46, 4.4]}}, "fermi_level_below_the_valence_band_top_eV": {"300 K": [-0.14, -0.08, -0.02, 0.06], "600 K": [-0.35, -0.23, -0.11, 0.01], "900 K": [-0.59, -0.42, -0.24, -0.05]}, "conductivity_mass_in_electron_masses": {"300 K": [3.0, 3.0, 3.0, 3.3], "600 K": [4.0, 4.0, 4.0, 4.3], "900 K": [5.2, 5.2, 5.3, 5.5]}, "seebeck_mass_in_electron_masses": {"300 K": [5.5, 5.5, 5.8, 6.5], "600 K": [5.7, 5.7, 5.7, 5.6], "900 K": [5.2, 5.2, 5.2, 5.1]}, "highest_power_factor_over_relaxation_time_1e10_W_per_m_K2_s": {"300 K": 21, "600 K": 32, "900 K": 33}, "doping_at_that_power_factor_per_cm3": {"300 K": 1e+21, "600 K": 1e+21, "900 K": 1e+21}, "seebeck_coefficient_at_that_power_factor_microvolt_per_K": {"300 K": 157, "600 K": 219, "900 K": 254}, "gap_of_these_bands_eV": 5.56}, "ground_state": {"method": "r²SCAN", "program": "our DFT code", "energy_above_hull_meV_per_atom": 27, "magnetic_order_without_4f_moments": "none"}, "notes_on_the_results": {"notes": ["The bands are r²SCAN's, corrected by a fit to HSE06's own levels at 60 k-points. Near the edges the fit misses a point that is left out of it by about 6 meV, on average.", "The bands have a gap of 5.56 eV, against a gap of 4.56 eV in r²SCAN. The 4f electrons of Dy are held in the core. That leaves out their moments, which would scatter the carriers, and their levels, which may lie in the gap and trap them.", "Within 0.3 eV of their top, the valence bands have maxima at Γ (one valley), at Γ (one valley, 0.05 eV lower), at the zone-boundary point k = (0, 0, 0.5) (one valley, 0.12 eV lower), at a point near k = (1, 0.3, 0) (2 valleys, 0.13 eV lower) and further off at other points. Here k is in the reciprocal axes of the conventional cell. Near the valence band's top the fit misses one of HSE06's own levels by 25 meV, so a valley there may be only the fit's, and the holes' masses and coefficients may be well off. Valleys with a barrier of under 15 meV between them count as one.", "These bands leave out spin–orbit coupling, which our DFT code can't give with the PAW files that we made to hold 4f in the core. It would change the coefficient wherever it splits or moves a band's edge. In VASP's r²SCAN, the bands have a gap of 4.56 eV with it, and a gap of 4.58 eV without.", "The highest power factor is sought among the dopings of 10¹⁷ to 10²¹ per cm³ that give the coefficient the carriers' own sign, and leave the Fermi level within 0.5 eV of the gap. At 300, 600 and 900 K it is still rising at one of those limits.", "The remaining notes are on the crystal's structure and ground state.", "The crystal lies 27 meV per atom above another structure of this formula, one from the Materials Project in space group Ia-3."]}, "run_times": {"this_property": ["Our DFT code, r²SCAN single point with band energies, 2 runs (15 atoms, 60 k-points): 6 s (bands at 64 k-points) and 14 s (bands at 195 k-points) on 16 vCPUs (AMD EPYC).", "Our DFT code, r²SCAN single point with band energies, 3 runs (15 atoms, 60 k-points): from 8 s to 10 s (both of those: bands at 14 k-points) on 4 vCPUs (AMD EPYC), summing to 27 s.", "Gaussian-process model of a hybrid's correction to the bands, 3 runs: 3 to 4 s each on 4 vCPUs (AMD EPYC), summing to 10 s.", "Our DFT code, HSE06 single point with band energies, 2 runs (15 atoms, 36 k-points, light settings): 4.6 min (bands at 20 k-points) and 5.5 min (bands at 27 k-points) on 16 vCPUs (AMD EPYC).", "BoltzTraP2, band interpolation and Boltzmann transport (15 atoms, 14 bands, 233 irreducible k-points): 11 s on 4 vCPUs (AMD EPYC).", "BoltzTraP2, band interpolation and search for valleys (15 atoms, 14 bands, 233 irreducible k-points): 5 s on 4 vCPUs (AMD EPYC).", "Together these used 2.9 vCPU-hours."]}}